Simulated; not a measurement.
{"formula": "Cs2GaVF6", "space_group": "R-3m", "property": "effective masses", "method": {"name": "r²SCAN+U without spin–orbit coupling or phonons, as the bare bands' conductivity masses, averaged over each edge's carriers at 300 K", "program": "The DFT code and BoltzTraP2 26.3.1"}, "notes": ["A carrier's mass is the harmonic mean over directions.", "The distance to the next band is the least at one k-point, among the states within 0.1 eV of the edge.", "A density-of-states mass is that of one band with both spins which would hold as many carriers.", "The moments are held in their order, which a real crystal may have lost at 300 K. Another order, even of nearly the same energy, can halve or double a heavy mass.", "Values are capped at 50 mₑ. A heavier mass is only rough, and the interpolation's noise can make it far too light.", "These masses can depend strongly on the U, and with the same U two codes differed by a quarter in one of our tests. Real carriers in such a crystal may hop as small polarons, which are left out.", "Coordinates of k are in the reciprocal axes of the conventional cell.", "The remaining notes are on the crystal's structure and ground state.", "In our tests on five chlorides and bromides, the gap in r²SCAN with a U was up to 1.5 eV too narrow. We have tested no fluoride, whose gap may be several eV too narrow.", "r²SCAN+U can choose the wrong magnetic order, or give one to a crystal that really has none.", "With a U, an order of the d orbitals can distort a crystal far more than it really does."], "caution": "Some of these results are doubtful; see the notes after them.", "values": {"electron_mass_mₑ": "over 50", "electron_masses_by_direction_mₑ": {"in the ab plane": "over 50", "along c": "over 50"}, "electron_density_of_states_mass_mₑ": 18, "effective_density_of_conduction_states_at_300_K_per_cm3": 2e+21, "conduction_bottom_at": "zone-boundary point k = (0, 0, 1.5)", "distance_to_the_next_conduction_band_of_its_spin_eV": 1.58, "distance_to_the_conduction_bottom_of_the_other_spin_eV": 1.2, "hole_mass_mₑ": "over 50", "hole_masses_by_direction_mₑ": {"in the ab plane": "over 50", "along c": "over 50"}, "hole_density_of_states_mass_mₑ": 25, "effective_density_of_valence_states_at_300_K_per_cm3": 3.1e+21, "valence_top_at": "zone-boundary point k = (0, 0.5, 1)", "distance_to_the_next_valence_band_of_its_spin_eV": 0.0, "distance_to_the_valence_top_of_the_other_spin_eV": 1.19}, "structure": {"cell": {"a": 6.357, "c": 15.644}, "sites": [["Cs", "6c", 0, 0, 0.2493], ["Ga", "3a", 0, 0, 0], ["V", "3b", 0, 0, 0.5], ["F", "18h", 0.1448, 0.8552, 0.5723]], "relaxed_in": "r²SCAN+U (U = 1 eV on V)", "starting_structure": "a calculated one from the Alexandria database"}, "ground_state": {"method": "r²SCAN+U", "program": "dft", "energy_above_hull_meV_per_atom": 103, "magnetic_order": "ferromagnetic", "kind_of_order_is_decided_in_this_method": false}, "notes_on_the_results": {"notes": ["Electrons, whose edge lies at the zone-boundary point k = (0, 0, 1.5): 100 mₑ in the ab plane and 590 along c, with a harmonic mean of 140. Their density-of-states mass, that of one band with both spins which would hold as many carriers as all their valleys do, is 18.4 mₑ. At the edge's own wavevector, the next band of its spin lies 1.68 eV higher. Among the states within 0.1 eV of the edge, that vertical distance falls to about 1.58 eV. The other spin's edge lies about 1.20 eV higher.", "Holes, whose edge lies at the zone-boundary point k = (0, 0.5, 1): 74 mₑ in the ab plane and 330 along c, with a harmonic mean of 99. Their density-of-states mass, that of one band with both spins which would hold as many carriers as all their valleys do, is 24.9 mₑ. At the edge's own wavevector, the next band of its spin lies 0.05 eV lower. Among the states within 0.1 eV of the edge, that vertical distance falls to zero. The other spin's edge lies about 1.19 eV lower.", "The gap of these bands, 1.86 eV, is well under HSE06's, 3.67, but HSE06 can overstate the gaps of such compounds, so either may be the nearer.", "The remaining notes are on the crystal's structure and ground state.", "The crystal's structure is within 0.1 Å of space group Fm-3m.", "The crystal's relaxation began in space group Fm-3m with 10 atoms in the primitive cell, and didn't keep that symmetry.", "The magnetic order is undecided, since the lowest states are too close to rank with confidence."], "on_the_method": {"known_error": "We have no test on magnets or on bands as narrow as its electrons' and holes', whose masses depend strongly on the functional and the U, and whose real carriers often hop as small polarons."}}, "run_times": {"this_property": ["r²SCAN+U single point with band energies, 4 runs (10 atoms, 6×6×6 k-mesh, spin-polarised): from 7 s (bands at 40 k-points) to 28 s (bands at 320 k-points) on 16 vCPUs, summing to 64 s.", "BoltzTraP2, band interpolation and Boltzmann transport (10 atoms, 3 bands, 44 irreducible k-points): 5 s on 4 vCPUs (AMD EPYC).", "Together these used 17 vCPU-minutes."]}}